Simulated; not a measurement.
{"step": "Si2H6* → 2 SiH3*", "covered_by": "Co*, 6 in the cell, or 5.4 a nm²", "face": "CoSi₂(111)", "about": "Part of a network of reactions for the thermal atomic layer deposition of CoSi2 on itself. The slab was cut from the crystal at rev-vdW-DF2's lattice (a = 5.349 Å), and is 10.7 Å thick, with its lowest 50% of atoms held and Si outermost. In rev-vdW-DF2 it had the lowest surface energy of 18 endings of 9 low-index faces that aren't polar, each in its smallest cell, at chemical potentials midway between those of the film's equilibria with its two neighbouring solids. In rev-vdW-DF2's tests of this slab with Cl, CO and an adatom, a finer k-mesh than the energies' moved an energy of adsorption by up to 0.02 eV (1.6%), a wider cell (where the site was the same) by 0.01 eV (1.2%), and more held layers by 0.09 eV (7.5%), where the percentages are of those energies' mean size.", "method": "Plane-wave PAW DFT in our DFT code. rev-vdW-DF2 made the structures and vibrations, from starts that learned potentials proposed, and r²SCAN+rVV10, optB88-vdW and RPBE are single points on those structures. optB88-vdW is close kin to rev-vdW-DF2, so their agreement shows little. RPBE has no dispersion, so it binds large fragments too weakly, to the slab and to each other. A star marks what is adsorbed. Energies are electronic, with no zero-point energy unless they say so. PET-MAD ran with D3 dispersion. The slab is Co36Si72, with its lowest 54 atoms held, in a cell of 1.12 nm² by 27.5 Å, with a dipole correction. Its k-mesh is 2×2 shifted for structures and 3×3 shifted for energies, which are extrapolated from a Gaussian smearing of 0.2 eV. Each energy had a search for lower electronic states. rev-vdW-DF2's also tested for a magnet, and the other methods have spin only where it found one. But r²SCAN+rVV10, which favours magnets, was tried with spin on this layer in any case. In a bond or a structure the slab's atoms are marked (s) and the layer's (l), and z is from the slab's highest atom under the layer alone. Atoms count as bonded within 1.22 times the sum of their covalent radii plus 0.1 Å, and hollows of different stacking aren't told apart. The layer serves as the surface. Its atoms stay near their places in the lowest arrangement found in which all touch the slab, and none of the slab's moves by over about 1.8 Å. Each energy is taken against that layer alone. Whatever the equation names is added to the whole layer. Whether such a layer would form, or last at a process's temperature, isn't tested here. Each reactant and product is at its lowest found, in a cell of its own with the whole layer.", "the_layer_alone_in_rev-vdW-DF2": {"copies_by_their_bonds": {"Co to 3 Co and 4 Si": 6}}, "search": "The learned potential PET-MAD began 18 scans and 40 guesses with the bonds half made, and refined the lowest.", "known_errors": ["Against 15 barriers of small molecules on Ru, Rh, Ir and NiAl, derived from measurements (three are those of functionals that match molecular beams, one of them RPBE), the mean absolute error was 0.41 eV (46% of the mean size) in rev-vdW-DF2, 0.50 (55%) in r²SCAN+rVV10, 0.35 (39%) in optB88-vdW and 0.16 (18%) in RPBE. On average rev-vdW-DF2 put the 7 from the gas 0.56 eV (77%) too low, the 5 splittings on the surface 0.29 eV (31%) too low and the 3 recombinations 0.28 eV (22%) too high. In rev-vdW-DF2, 29 differences between them of over 0.2 eV (0.87 on average) were 58% off, and 86% had the right sign. So rev-vdW-DF2 missed our pass mark (0.2 eV and 25%, with differences under 50% off and 85% right in sign). RPBE met it. Trends between faces are barely tested. No measured case had a halogen, a precursor or a large ligand, or was on Mo or a silicide.", "That check is of clean faces. Among spectators only two values were checked, water's binding among O on Ru and CO's barrier to burning among O on Rh (with 0.44 of a layer, against the measured 0.5), and the mean absolute error was 0.18 eV (20% of the mean size) in rev-vdW-DF2, 0.33 (37%) in r²SCAN+rVV10, 0.18 (21%) in optB88-vdW and 0.27 (30%) in RPBE. These are too few for a pass.", "A lower arrangement may exist. A fragment that is no step's reactant has seldom had such a start.", "Of 161 random states and tops on covered faces, a search twice as long from another seed found one lower by over 0.1 eV for 29 (18%), by 1.12 eV at most, and only a higher one for 25. It found one for 1 of the 2 that had none.", "In 14 random cases with no spin in the narrower cells, VASP's r²SCAN+rVV10 gave the saddles' heights over their two ends within 0.008 eV of this program's on average (1.0% of their mean size), and 0.04 eV at worst."], "outcome": "Its barrier is unknown, which doesn't show that the step is slow. DFT converged no saddle on the lowest proposed path, and gave no sound estimate of its top.", "notes": ["Si2H6* has no energy on this layer, as no state was found in which both stay whole."], "doubts": ["Some of these results are doubtful; see the notes after them."], "notes_on_the_results": {"doubts": ["SiH3* has a moment in r²SCAN+rVV10 that differs from rev-vdW-DF2's by over 2 μB, so that energy may include the slab's own magnetism."]}, "run_times": ["a search for a fragment's layers with the learned potential PET-MAD (134 atoms): 1,951 s on 16 vCPUs (AMD EPYC).", "anneals by molecular dynamics, and relaxations with a learned potential, and not DFT (114 atoms): 98 s on one shared H100.", "relaxations with a learned potential, and not DFT (114 atoms): 1 s on one shared H100.", "rev-vdW-DF2 relaxation of a slab in our DFT code, 4 runs (114 atoms): 121 to 277 s each on 16 vCPUs (AMD EPYC).", "rev-vdW-DF2 single point on a slab in our DFT code, with a search for lower electronic states, 2 runs (114 atoms): 68 to 420 s each on 16 vCPUs (AMD EPYC, Intel Xeon).", "a search for a fragment's poses with the learned potential PET-MAD (122 atoms): 1,154 s on 16 vCPUs (Intel Xeon).", "a search for a step's saddles with the learned potential PET-MAD (122 atoms): 3,137 s on 16 vCPUs (Intel Xeon).", "rev-vdW-DF2 search for a saddle and its ends in our DFT code, with the learned potential PET-MAD choosing the steps (122 atoms): 2,476 s on 16 vCPUs (AMD EPYC).", "r²SCAN+rVV10 single point on a slab in our DFT code, with a search for lower electronic states (114 atoms): 173 s on 16 vCPUs (AMD EPYC).", "optB88-vdW single point on a slab in our DFT code, with a search for lower electronic states (114 atoms): 67 s on 16 vCPUs (AMD EPYC).", "RPBE single point on a slab in our DFT code, with a search for lower electronic states (114 atoms): 55 s on 16 vCPUs (AMD EPYC).", "r²SCAN+rVV10 single point on a slab in our DFT code, with a search for lower electronic states (114 atoms): 503 s on 32 vCPUs (Intel Xeon).", "rev-vdW-DF2 relaxation of a held top in our DFT code, with the learned potential PET-MAD choosing the steps (122 atoms): 218 s on 16 vCPUs (AMD EPYC)."]}